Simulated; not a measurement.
{"formula": "Y2FeGe4", "space_group": "Amm2", "property": "phonon-limited electrical resistivity", "method": {"name": "An attempt at harmonic phonons and their coupling to each spin's electrons by linear response in PBEsol, without spin–orbit coupling", "program": "dft", "known_error": "It leaves out magnons and disorder of the spins, and in our tests it gave 0.24 to 0.79 times the measured resistivities of seven magnets that are ordered at 300 K, and Fe's current a polarisation of 21%, against 77% measured in a film (arXiv:2412.20531)."}, "notes": ["It's in PBEsol since we don't run r²SCAN's linear response on magnets.", "The remaining notes are on the crystal's structure and ground state.", "r²SCAN puts the magnetic metals Cr, Fe and Co too low in energy beside many of their compounds, so one that has been made can seem unstable, most of all where that element is among its competing phases.", "r²SCAN can give a metal moments that are too large, or that the real one lacks, and can choose the wrong order."], "caution": "Some of these results are doubtful; see the notes after them.", "structure": {"cell": {"a": 4.068, "b": 4.201, "c": 16.111}, "sites": [["Y", "2a", 0, 0, 0], ["Y", "2b", 0.5, 0, 0.2108], ["Fe", "2a", 0, 0, 0.7961], ["Ge", "2a", 0, 0, 0.3623], ["Ge", "2a", 0, 0, 0.6512], ["Ge", "2b", 0.5, 0, 0.5517], ["Ge", "2b", 0.5, 0, 0.8653]], "relaxed_in": "r²SCAN", "starting_structure": "a calculated one, made by putting other elements into a structure from the Materials Project or the Crystallography Open Database and relaxing it with the learned potential PET-OMat"}, "values": {"resistivity_300K_microohm_cm": null}, "ground_state": {"method": "r²SCAN", "program": "dft", "energy_above_hull_meV_per_atom": 29, "magnetic_order": "antiferromagnetic"}, "notes_on_the_results": {"notes": ["Those differ slightly, which adds to the error of any difference between the runs, and can by itself fail a check.", "No value is given. PBEsol loses its moments, so the response would be of another state than the ground state's. Either state may be the real one.", "The remaining notes are on the crystal's structure and ground state.", "Against the structure on which the magnetic orders were first compared, the lowest one's relaxation strains the crystal by up to 1.9% and shifts atoms by up to 0.07 Å."]}, "run_times": {"this_property": ["PBEsol single point (28 atoms, 18 k-points, spin-polarised): 84 s on 4 vCPUs (Intel Xeon).", "PBEsol single point (28 atoms, 168 k-points): 23 s on 16 vCPUs (AMD EPYC).", "PBEsol relaxation (28 atoms, 80 k-points, spin-polarised, 8 steps): 9.9 min on 16 vCPUs (Intel Xeon).", "PBEsol single point (28 atoms, 168 k-points, spin-polarised): 1.7 min on 16 vCPUs (AMD EPYC).", "Together these used 3.3 vCPU-hours."]}}